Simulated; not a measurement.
{"formula": "Sc2IBr2", "space_group": "C2/m", "property": "orbital make-up of the electronic states", "method": {"name": "r²SCAN+rVV10, with Löwdin's projections of the states", "program": "our DFT code", "known_error": "In our tests on 61 crystals, our DFT code and VASP agreed within 0.05 eV on a centre and 1 point on a share nine times in ten, but another choice of orbitals often changes a share by 10 to 60% of itself, and typically moves a centre by 0.1 eV, or by 0.3 for an early metal's d and 0.7 for a metal's p."}, "notes": ["Our DFT code projects the states on free atoms' orbitals, made orthogonal by Löwdin's method, and our own script averages over energy, so counts and shares are approximate.", "A shell's centre is the mean energy of the middle 80% of its filled states, over all its element's atoms, and its marks are the means around their 10% and 90% points. Its count includes its share of the bonds, so a formally empty shell has one too.", "Energies are from the valence-band top, and states are counted down to −17 eV. A shell may have gaps between its marks, so its centre is a mean and needn't be a level. Weight in a distant band can pull a mark far out, and the centre too.", "The shares of the highest filled and the lowest empty state are means over any states that are degenerate with them. Those within 0.3 eV can differ, since a flatter band nearby can outweigh that state.", "The rest of the states lies in shells that aren't named, such as most elements' outer s, or in no orbital, as between the atoms. Most metals' empty p shells aren't projected on, so their neighbours' counts and shares take in part of that weight.", "The d shell of Sc is wide enough to take in part of the neighbours' states, so its weight in the filled states can be too high.", "These states are calculated without spin–orbit coupling, which would split Br 4p and I 5p."], "caution": "The crystal's structure or ground state is in some doubt; see the notes after the results.", "values": {"filled_shells": {"Sc 3d": {"electrons_per_atom": 1.8, "centre_eV": -1.97, "lower_mark_eV": -5.8, "upper_mark_eV": -0.1}, "I 5p": {"electrons_per_atom": 5.3, "centre_eV": -4.12, "lower_mark_eV": -5.5, "upper_mark_eV": -2.8}, "Br 4p": {"electrons_per_atom": 5.4, "centre_eV": -4.6, "lower_mark_eV": -5.8, "upper_mark_eV": -3.3}}, "shares_within_0.3_eV_of_the_valence_band_top_percent": {"Sc 3d": 84, "Br 4p": 5, "I 5p": 2, "the rest": 10}, "shares_within_0.3_eV_of_the_conduction_band_bottom_percent": {"Sc 3d": 84, "Br 4p": 6, "I 5p": 3, "the rest": 7}, "shares_of_the_highest_filled_state_percent": {"Sc 3d": 86, "Br 4p": 8, "I 5p": 1, "the rest": 5}, "shares_of_the_lowest_empty_state_percent": {"Sc 3d": 84, "Br 4p": 6, "I 5p": 3, "the rest": 7}}, "structure": {"cell": {"a": 17.271, "b": 3.718, "c": 9.982, "beta": 110.74}, "sites": [["Sc", "4i", 0.081, 0, 0.2457], ["Sc", "4i", 0.4225, 0, 0.035], ["I", "4i", 0.0797, 0, 0.7336], ["Br", "4i", 0.1951, 0, 0.1251], ["Br", "4i", 0.353, 0, 0.5566]], "relaxed_in": "r²SCAN+rVV10", "starting_structure": "a calculated one from the Open Quantum Materials Database"}, "ground_state": {"method": "r²SCAN+rVV10", "program": "our DFT code", "energy_above_hull_meV_per_atom": 12, "magnetic_order": "none"}, "notes_on_the_results": {"notes": ["The remaining notes are on the crystal's structure and ground state.", "At its size, the gap in r²SCAN+rVV10 is typically 20 to 40% too narrow, by our tests, and can be under half the real one."]}, "run_times": {"this_property": ["Our DFT code, r²SCAN+rVV10 single point with density of states (10 atoms, 192 k-points, 1,350-point k-mesh for the density of states): 73 s on 16 vCPUs (Intel Xeon)."]}}